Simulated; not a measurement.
{"formula": "Na3Ca2NbS6", "space_group": "C2/m", "property": "refractive index and optical absorption", "method": {"name": "r²SCAN by independent particles, moved to HSE06's gap, without excitons, local fields, phonons or spin–orbit coupling", "program": "dft", "known_error": "In our tests on 54 crystals with direct gaps over 1.2 eV, it missed the refractive index measured below the gap by 3% on average, while Abbe numbers were about a quarter too high, and absorption near the edge was often only half the measured."}, "notes": ["The onsets share the error of HSE06's gap. In our tests on 150 semiconductors to which it gave 1 to 4 eV, HSE06 missed the measured gap by 0.3 eV on average, and was up to about 1 eV too narrow in ionic ones.", "The remaining notes are on the crystal's structure and ground state.", "The gap in r²SCAN is typically 20 to 30% too narrow, by our tests."], "caution": "Some of these results are doubtful; see the notes after them.", "values": {"refractive_index_at_long_wavelengths": 2.5, "electronic_permittivity": 6.25, "refractive_index_at_589_nm": 3.14, "refractive_index_at_589_nm_by_polarisation": {"at 31° from c": 3.0, "along b": 3.18, "at 12° from a": 3.23}, "birefringence_at_long_wavelengths": 0.111, "birefringence_at_589_nm": 0.23, "abbe_number": null, "onset_of_direct_absorption_at_1_per_μm_eV": 2.19, "onset_above_band_gap_eV": 0.26, "onset_of_direct_absorption_at_10_per_μm_eV": 2.33, "direct_absorption_at_589_nm_per_μm": 0.15, "efficiency_of_an_ideal_solar_cell_0.5_μm_thick_by_direct_absorption_percent": 16.9}, "structure": {"cell": {"a": 6.782, "b": 11.751, "c": 6.913, "beta": 109.34}, "sites": [["Na", "2a", 0, 0, 0], ["Na", "4g", 0, 0.3308, 0], ["Ca", "4h", 0, 0.1667, 0.5], ["Nb", "2d", 0, 0.5, 0.5], ["S", "4i", 0.2754, 0, 0.7201], ["S", "8j", 0.2252, 0.3496, 0.7242]], "relaxed_in": "r²SCAN", "starting_structure": "a calculated one from the Alexandria database"}, "ground_state": {"method": "r²SCAN", "program": "dft", "energy_above_hull_meV_per_atom": 29, "magnetic_order": "none"}, "notes_on_the_results": {"notes": ["Every transition is moved up by 0.57 eV, which makes the least direct gap 2.09 eV, as in HSE06. The band gap in HSE06 is 1.93 eV, and without phonons nothing is absorbed between the two.", "The transition across r²SCAN's least direct gap, at Γ, is weak: its Kane energy 2|p|²/m is 0.26 eV, as a mean over polarisations. That is summed over the 2 transitions within about 0.03 eV of the lowest. The first transition at that point whose mean Kane energy is 1 eV or more lies 0.16 eV higher.", "The polarisations' onsets lie close together: their spread, from where one reaches 1 per μm to where all do, is 0.04 eV.", "Up to 9 eV, the mean ε₂, smoothed by 0.1 eV, has peaks of 8.0 at 2.6 eV, 5.3 at 5.3 eV and 5.9 at 7.6 eV.", "Light of 589 nm lies above the direct gap, so the index there is the real part of a complex one, which we haven't tested and which can change fast with the wavelength. The mean index rises by 0.4107 from 656 to 486 nm, for an Abbe number of 5.2, which doesn't count, since the crystal absorbs at or near those wavelengths.", "Sunlight (AM1.5G) offers 16.2 mA/cm² above the band gap of 1.93 eV, of which a film 500 nm thick on a mirror, with no reflection at its front, absorbs 11.3 by direct transitions. With only the radiative loss of a perfect absorber with that gap, a film's efficiency would be 16.9%."]}, "run_times": {"this_property": ["HSE06 single point (12 atoms, 4×4×4 k-mesh): 10 s on 16 vCPUs (AMD EPYC).", "r²SCAN single point with independent-particle optics (12 atoms, 4×4×4 k-mesh, 113 bands, k·p interpolation between the k-points): 82 s on 4 vCPUs (Intel Xeon).", "r²SCAN single point with independent-particle optics (12 atoms, 4×4×4 k-mesh, 1 k-point for the optics, 36 empty bands): 23 s on 4 vCPUs (Intel Xeon).", "Together these used 9.7 vCPU-minutes."]}}